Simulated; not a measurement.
{"formula": "NdAlH6", "space_group": "R-3m", "property": "lattice thermal conductivity", "of": {"temperature_K": 300}, "method": {"name": "harmonic phonons by finite displacements in r²SCAN", "program": "Our DFT code for the forces and phonopy 4.13 for the interpolation, with our own scripts for the force constants and sums", "known_error": "In our tests of r²SCAN, 11 of 136 crystals with a measured structure had an imaginary mode, and in 7 crystals whose lowest mode was at 20i to 73i cm⁻¹, VASP's lay within 9 cm⁻¹ of it."}, "notes": ["Our tests of these vibrations against measurement had no crystal with a partly filled 4f shell in the core.", "The remaining notes are on the crystal's structure and ground state.", "Nd is calculated as trivalent, with its 4f electrons held in the core, so their moment and levels are left out. Its PAW file is pslibrary's, regenerated with an added f projector that was set by agreement with VASP.", "The gap in r²SCAN is usually too narrow, but the 4f levels that are left out, above all Pr's and Tb's, can really lie inside a wide gap, and make the real one narrower still."], "caution": "Some of these results are doubtful; see the notes after them.", "values": {"conductivity_W_per_m_K": null}, "structure": {"cell": {"a": 6.426, "c": 6.185}, "sites": [["Nd", "3a", 0, 0, 0], ["Al", "3b", 0, 0, 0.5], ["H", "18h", 0.1192, 0.8808, 0.6762]], "relaxed_in": "r²SCAN", "starting_structure": "a calculated one from the Materials Project"}, "ground_state": {"method": "r²SCAN", "program": "our DFT code", "energy_above_hull_meV_per_atom": 0, "magnetic_order_without_4f_moments": "none"}, "notes_on_the_results": {"notes": ["No conductivity was calculated, since the Boltzmann equation needs every phonon to be real.", "There are imaginary modes at 1 of the 13 wavevectors that were calculated. The lowest calculated mode is 143i cm⁻¹ at Γ. It has 100% of its kinetic energy on H, and moves the atoms mostly perpendicular to c. H moves furthest. So the crystal would distort at 0 K, unless zero-point motion prevents it. Heat can make such a structure stable, which harmonic phonons can't show."]}, "run_times": {"this_property": ["Our DFT code, r²SCAN single point, 9 runs (8 atoms, 8×8×8 k-mesh): 7 to 17 s each on 4 vCPUs (AMD EPYC), summing to 2.1 min.", "Our DFT code, r²SCAN single point, 84 runs: from 9 s (16 atoms, 256 k-points) to 29 s (32 atoms, 128 k-points) on 16 vCPUs, summing to 24 min.", "Our DFT code, r²SCAN DFPT permittivity and Born charges with their ground state (8 atoms, 128 k-points, 128-point k-mesh for the field's response in a reduced basis, 768-point k-mesh for the sum of the electric susceptibility): 25 s on 4 vCPUs (AMD EPYC).", "phonopy, phonon spectrum and thermal properties from given force constants (8 atoms): 4 s on 4 vCPUs (AMD EPYC).", "phonopy, phonon density of states from given force constants (8 atoms): 3 s on 4 vCPUs (AMD EPYC).", "Together these used 6.6 vCPU-hours."]}}